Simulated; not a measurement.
{"formula": "LuP5O14", "space_group": "C2/c", "property": "relaxed structure and formation energy", "method": {"name": "r²SCAN", "program": "dft", "known_error": "On oxides and halides in our tests, it missed measured formation enthalpies by 0.07 eV per atom and volumes by 1% on average. Its competing phases and elements may have used any of our builds. Put on one zero, their energies agreed within 0.13 meV per atom in nine of ten, but about one magnetic run in fifty ended in another state."}, "notes": ["A learned potential took the relaxation's first steps, and DFT finished it. No distortion of lower symmetry was looked for, except any that an order of spins or orbitals brings, so the crystal may be unstable against one.", "The hull is built from a list of measured and predicted phases of these elements, in the same method. Most of those were relaxed by a learned potential and then loosely by DFT, which in a few left the potential's cell as it was.", "A label such as Lu1 counts that element's sites, in the structure's order.", "The formation energy is relative to hcp Lu (ferromagnetic in r²SCAN, unlike the real metal; the moments lower that metal by about 25 meV per Lu atom), black P (measured enthalpies usually start from red P or else from white P, which lies higher) and O₂ molecules.", "The gap in r²SCAN is typically 20 to 30% too narrow, by our tests."], "structure": {"cell": {"a": 12.843, "b": 12.714, "c": 12.36, "beta": 91.34}, "sites": [["Lu", "4e", 0, 0.0188, 0.25], ["Lu", "4e", 0, 0.4684, 0.25], ["P", "8f", 0.0242, 0.3506, 0.5343], ["P", "8f", 0.1446, 0.0345, 0.9991], ["P", "8f", 0.1496, 0.1684, 0.603], ["P", "8f", 0.1745, 0.2474, 0.2609], ["P", "8f", 0.1831, 0.3645, 0.8903], ["O", "8f", 0.0246, 0.401, 0.4274], ["O", "8f", 0.06, 0.4049, 0.6347], ["O", "8f", 0.0766, 0.0657, 0.0888], ["O", "8f", 0.0863, 0.2412, 0.5228], ["O", "8f", 0.0905, 0.1281, 0.6938], ["O", "8f", 0.0916, 0.3026, 0.943], ["O", "8f", 0.1098, 0.0397, 0.8854], ["O", "8f", 0.1133, 0.1531, 0.2862], ["O", "8f", 0.1245, 0.348, 0.2314], ["O", "8f", 0.1535, 0.4539, 0.8216], ["O", "8f", 0.1928, 0.0824, 0.5251], ["O", "8f", 0.244, 0.2742, 0.8346], ["O", "8f", 0.2466, 0.2366, 0.6355], ["O", "8f", 0.2499, 0.3967, 0.9932]], "relaxed_in": "r²SCAN", "before_relaxation": {"source": "a measured one from the Crystallography Open Database", "space_group": "C2/c", "cell": {"a": 12.813, "b": 12.682, "c": 12.333, "beta": 91.29}, "sites": [["Lu", "4e", 0, 0.0196, 0.25], ["Lu", "4e", 0, 0.4693, 0.25], ["P", "8f", 0.025, 0.3497, 0.5333], ["P", "8f", 0.1453, 0.0349, 0.9982], ["P", "8f", 0.1499, 0.1681, 0.6022], ["P", "8f", 0.1754, 0.2486, 0.2603], ["P", "8f", 0.1826, 0.3631, 0.891], ["O", "8f", 0.025, 0.401, 0.4267], ["O", "8f", 0.0604, 0.4038, 0.6337], ["O", "8f", 0.0758, 0.0658, 0.0871], ["O", "8f", 0.0871, 0.2402, 0.5209], ["O", "8f", 0.0905, 0.1282, 0.6928], ["O", "8f", 0.0908, 0.3018, 0.944], ["O", "8f", 0.1111, 0.0391, 0.8842], ["O", "8f", 0.1137, 0.1541, 0.2847], ["O", "8f", 0.1259, 0.3494, 0.2308], ["O", "8f", 0.1533, 0.4526, 0.822], ["O", "8f", 0.1939, 0.0818, 0.5251], ["O", "8f", 0.2426, 0.2725, 0.8348], ["O", "8f", 0.2467, 0.2363, 0.6353], ["O", "8f", 0.2497, 0.3954, 0.9934]]}}, "values": {"formation_energy_eV_per_atom": -2.523, "energy_above_hull_meV_per_atom": 0, "cohesive_energy_eV_per_atom": 5.57, "band_gap_eV": 6.26, "gap_is_direct": false, "least_direct_gap_eV": 6.33, "density_g_per_cm3": 3.65, "volume_Å3_per_atom": 12.61, "magnetic_order": "none", "dimensions_of_bonding": 3, "is_polar": false, "nearest_neighbours_Å": {"P–O": 1.46, "Lu–O": 2.23}, "neighbours": {"Lu1 and Lu2": "8 O at 2.23 to 2.37 Å", "P1, P2, P3, P4 and P5": "4 O at 1.46 to 1.64 Å", "O1, O2, O3, O5, O7, O8, O9 and O10": "1 P at 1.46 to 1.48 Å and 1 Lu at 2.23 to 2.37 Å", "O4, O6, O11, O12, O13 and O14": "2 P at 1.56 to 1.64 Å (125 to 142° apart)"}, "lowest_mixture_of_other_formulas": [{"formula": "LuP3O9", "space_group": "P2_1/m", "share_of_atoms": 0.65, "formation_energy_eV_per_atom": -2.719, "structure_is_from": "the Materials Project"}, {"formula": "P2O5", "space_group": "Pnma", "share_of_atoms": 0.35, "formation_energy_eV_per_atom": -2.118, "structure_is_from": "the Materials Project"}], "energy_above_that_mixture_meV_per_atom": -14}, "measured": ["Measured at 298 K: a = 12.813 Å, b = 12.682 Å, c = 12.333 Å and β = 91.29° (Horchani-Naifer and Férid, Acta Crystallographica E, 2008; COD 2218320). The relaxed volume is 0.7% larger. In the measured cell, the relaxed fractional coordinates put every atom within 0.03 Å of its measured place.", "Measured: volume 12.52 Å³/atom (298 K, diffraction)."], "notes_on_the_results": {"notes": ["Through its 8 O, each Lu shares corners with 8 P. Through their 4 O, P1, P2 and P4 each share corners with 2 Lu and 2 P (P–O–P 125 to 142°). Through their 4 O, P3 and P5 each share corners with 1 Lu and 3 P (P–O–P 125 to 142°).", "The LuP₃O₉ in the mixture lies 7 meV per atom below a measured form, which is in space group Cc (COD 4307096).", "Learned potentials relaxed some other structures of this formula and put them higher, and DFT didn't calculate them, so one may still be lower. The nearest are in space groups Pnma and P1, and are estimated to lie about 5 and 15 meV per atom higher.", "The relaxed crystal is itself among the listed phases, one from the Materials Project, and the Materials Project or the COD lists a sample in its space group.", "No moments survive from a start with parallel spins.", "The band gap is indirect, from the zone-boundary point k = (1, 0, 0) to Γ. The least direct gap lies at Γ. Here k is in the reciprocal axes of the conventional cell."]}, "run_times": {"relaxation_and_ground_state": ["The learned potential PET-MAD, first guess at the structure, which DFT may not use (80 atoms): 31 s on 4 vCPUs (AMD EPYC).", "r²SCAN single point, 2 runs (80 atoms): 16 s (12 k-points, spin-polarised) and 16 s (36 k-points) on 16 vCPUs (AMD EPYC).", "r²SCAN relaxation (80 atoms, 12 k-points, 6 steps): 24 s on 16 vCPUs (AMD EPYC).", "r²SCAN single point with band energies, 2 runs (80 atoms, 12 k-points): 38 s (bands at 10 k-points) and 2.3 min (bands at 54 k-points) on 16 vCPUs (Intel Xeon).", "Together these used 64 vCPU-minutes."]}}